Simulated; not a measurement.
{"formula": "Pd2ZrGa", "space_group": "P6_3/mmc", "property": "relaxed structure and formation energy", "method": {"name": "r²SCAN", "program": "dft", "known_error": "On alloys and other crystals with few anions or none in our tests, it missed measured formation enthalpies by 0.05 eV per atom and volumes by 1.5% on average. Its competing phases and elements may have used any of our builds. Put on one zero, their energies agreed within 0.13 meV per atom in nine of ten, but about one magnetic run in fifty ended in another state."}, "notes": ["A learned potential took the relaxation's first steps, and DFT finished it. No distortion of lower symmetry was looked for, except any that an order of spins or orbitals brings, so the crystal may be unstable against one.", "The hull is built from a list of measured and predicted phases of these elements, in the same method. Most of those were relaxed by a learned potential and then loosely by DFT, which in a few left the potential's cell as it was.", "In our tests the cohesive energies of 22 transition metals missed by 0.4 eV per atom on average, and a compound carries its elements' errors in proportion.", "The states at the Fermi level are averaged over about 0.1 eV."], "caution": "Some of these results are doubtful; see the notes after them.", "values": {"formation_energy_eV_per_atom": -0.784, "energy_above_hull_meV_per_atom": 15, "cohesive_energy_eV_per_atom": 4.97, "band_gap_eV": 0.0, "states_at_fermi_level_per_eV_per_atom": 0.63, "unenhanced_sommerfeld_coefficient_mJ_per_K2_per_mol_of_atoms": 1.48, "density_g_per_cm3": 9.1, "volume_Å3_per_atom": 17.05, "magnetic_order": "none", "dimensions_of_bonding": 3, "is_polar": false, "nearest_neighbours_Å": {"Pd–Ga": 2.59, "Pd–Zr": 2.85}, "neighbours": {"Pd": "3 Ga at 2.59 Å, 4 Pd (1 at 2.80 and 3 at 2.88 Å) and 4 Zr (3 at 2.85 and 1 at 2.88 Å)", "Zr": "8 Pd (6 at 2.85 and 2 at 2.88 Å) and 6 Ga at 3.27 Å", "Ga": "6 Pd at 2.59 Å and 6 Zr at 3.27 Å"}, "lowest_mixture_of_other_formulas": [{"formula": "ZrPdGa", "space_group": "P2_1/m", "share_of_atoms": 0.5, "formation_energy_eV_per_atom": -0.814, "structure_is_by_analogy": true}, {"formula": "ZrPd3", "space_group": "P6_3/mmc", "share_of_atoms": 0.333, "formation_energy_eV_per_atom": -0.847, "structure_is_from": "the Materials Project"}, {"formula": "PdGa", "space_group": "P2_13", "share_of_atoms": 0.167, "formation_energy_eV_per_atom": -0.656, "structure_is_from": "the Materials Project"}], "energy_above_that_mixture_meV_per_atom": 15}, "structure": {"cell": {"a": 4.291, "c": 8.552}, "sites": [["Pd", "4f", "1/3", "2/3", 0.5863], ["Zr", "2c", "1/3", "2/3", 0.25], ["Ga", "2a", 0, 0, 0]], "relaxed_in": "r²SCAN", "before_relaxation": {"source": "a calculated one from the Alexandria database", "space_group": "P6_3/mmc", "cell": {"a": 4.328, "c": 8.61}, "sites": [["Pd", "4f", "1/3", "2/3", 0.5869], ["Zr", "2c", "1/3", "2/3", 0.25], ["Ga", "2a", 0, 0, 0]]}}, "notes_on_the_results": {"notes": ["The formation energy is relative to fcc Pd (ferromagnetic in r²SCAN, unlike the real metal; the moments lower that metal by about 10 meV per Pd atom), ω-Zr (lower in r²SCAN than its usual form) and α-Ga.", "Learned potentials relaxed some other structures of this formula and put them higher, and DFT didn't calculate them, so one may still be lower. The nearest is in space group Fm-3m, and is estimated to lie about 40 meV per atom higher.", "The relaxed crystal is itself among the listed phases, one from Alexandria.", "No lower state came from starting with parallel or opposed spins."]}, "run_times": {"relaxation_and_ground_state": ["The learned potential PET-MAD, first guess at the structure, which DFT may not use (8 atoms): 17 s on 4 vCPUs (Intel Xeon).", "r²SCAN single point, 8 runs: from 9 s (8 atoms, 81 k-points, spin-polarised) to 34 s (16 atoms, 128 k-points, spin-polarised, light settings) on 4 vCPUs (Intel Xeon), summing to 2.1 min.", "r²SCAN single point, 2 runs (16 atoms, 128 k-points, spin-polarised, light settings): 13 to 15 s each on 16 vCPUs (Intel Xeon).", "r²SCAN relaxation (8 atoms, 405 k-points, 5 steps): 18 s on 4 vCPUs (Intel Xeon).", "r²SCAN single point with band energies (8 atoms, 405 k-points, bands at 147 k-points): 23 s on 4 vCPUs (Intel Xeon).", "Together these used 20 vCPU-minutes."]}}